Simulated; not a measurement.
{"formula": "AgFeF5", "space_group": "C2/c", "property": "effective masses", "method": {"name": "r²SCAN+U without spin–orbit coupling or phonons, as the bare bands' conductivity masses, averaged over each edge's carriers at 300 K", "program": "The DFT code and BoltzTraP2 26.3.1"}, "notes": ["A carrier's mass is the harmonic mean over directions.", "The distance to the next band is the least at one k-point, among the states within 0.1 eV of the edge.", "The moments are held in their order, which a real crystal may have lost at 300 K. Another order, even of nearly the same energy, can halve or double a heavy mass.", "These masses can depend strongly on the U, and with the same U two codes differed by a quarter in one of our tests. Real carriers in such a crystal may hop as small polarons, which are left out.", "Coordinates of k are in the reciprocal axes of the conventional cell.", "The remaining notes are on the crystal's structure and ground state.", "r²SCAN+U can choose the wrong magnetic order, or give one to a crystal that really has none."], "caution": "Some of these results are doubtful; see the notes after them.", "structure": {"cell": {"a": 7.322, "b": 7.829, "c": 7.677, "beta": 115.61}, "sites": [["Ag", "4a", 0, 0, 0], ["Fe", "4b", 0, 0.5, 0], ["F", "4e", 0, 0.4649, 0.25], ["F", "8f", 0.0289, 0.2608, 0.9776], ["F", "8f", 0.2086, 0.0273, 0.3774]], "relaxed_in": "r²SCAN+U (U = 2.5 eV on Fe)", "starting_structure": "a calculated one, made by putting other elements into a structure from the Materials Project or the Crystallography Open Database and relaxing it with the learned potential PET-OMat"}, "values": {"electron_mass_mₑ": 4.2, "electron_masses_by_direction_mₑ": {"along b": 2.2, "at 6° from a": 4.2, "at 6° from the normal to the ab plane": 43}, "electron_density_of_states_mass_mₑ": 12, "effective_density_of_conduction_states_at_300_K_per_cm3": 1e+21, "conduction_bottom_at": "near k = (0.1, 0.77, 0.07)", "distance_to_the_next_conduction_band_of_its_spin_eV": 1.71, "hole_mass_mₑ": 2.2, "hole_masses_by_direction_mₑ": {"along b": 1.2, "at 17° from a": 2.5, "at 17° from the normal to the ab plane": 8.3}, "hole_density_of_states_mass_mₑ": 2.6, "effective_density_of_valence_states_at_300_K_per_cm3": 1.1e+20, "valence_top_at": "zone-boundary point k = (0.5, 0.5, 0)", "distance_to_the_next_valence_band_of_its_spin_eV": 0.37}, "ground_state": {"method": "r²SCAN+U", "program": "dft", "energy_above_hull_meV_per_atom": 19, "magnetic_order": "antiferromagnetic"}, "notes_on_the_results": {"notes": ["The conduction band comes within 0.02 eV of its bottom at a point near k = (0.08, 0.75, 0.04) too.", "HSE06 puts the conduction bottom at zone-boundary point k = (0, 1, 0), so the electrons' masses may differ from these.", "The gap of these bands, 1.21 eV, is well under HSE06's, 2.95, but HSE06 can overstate the gaps of such compounds, so either may be the nearer.", "The remaining notes are on the crystal's structure and ground state.", "The crystal has moments on Ag, which has no U, and in our tests on such compounds the gap in r²SCAN+U was typically a third of HSE06's."], "on_the_method": {"known_error": "We have no test on magnets or on bands as narrow as its electrons', whose masses depend strongly on the functional and the U, and whose real carriers often hop as small polarons."}}, "run_times": {"this_property": ["r²SCAN+U single point with band energies, 6 runs (14 atoms, 243 k-points, spin-polarised): from 21 s (bands at 1 k-point) to 55 s (bands at 320 k-points) on 16 vCPUs (AMD EPYC), summing to 3.7 min.", "BoltzTraP2, band interpolation and Boltzmann transport (14 atoms, 6 bands, 679 irreducible k-points): 11 s on 4 vCPUs (Intel Xeon).", "Together these used 60 vCPU-minutes."]}}